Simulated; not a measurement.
{"formula": "TiNbTe4", "space_group": "P2/m", "property": "plasma frequency and Fermi velocity", "method": {"name": "r²SCAN+rVV10", "program": "The DFT code and BoltzTraP2 26.3.1", "known_error": "In our tests on 28 metals, its plasma frequencies missed the measured ones by 13% in the median and were mostly too high, most of all in the magnets Fe and FeSn, at 1.7 and 2.6 times the measured."}, "notes": ["BoltzTraP2 interpolated the bands from 342 irreducible k-points. The sums over the Fermi surface are at 300 K, without spin–orbit coupling. The plasma frequency is Drude's, unscreened. All electrons are taken to have one mean free path λ, which isn't calculated. Correlations that make electrons heavier are left out."], "caution": "The crystal's structure or ground state is in some doubt; see the notes after the results.", "structure": {"cell": {"a": 6.447, "b": 3.721, "c": 7.304, "beta": 107.11}, "sites": [["Ti", "1a", 0, 0, 0], ["Nb", "1e", 0.5, 0.5, 0], ["Te", "2m", 0.2442, 0, 0.7453], ["Te", "2n", 0.2468, 0.5, 0.252]], "relaxed_in": "r²SCAN+rVV10", "starting_structure": "a calculated one from the Alexandria database"}, "values": {"plasma_frequency_eV": 3.19, "rms_fermi_velocity_1e5_m_per_s": 4.36, "resistivity_times_mean_free_path_1e-16_ohm_m2": 22.0, "lowest_plasma_frequency_eV": 1.03, "highest_plasma_frequency_eV": 4.09, "resistivity_times_mean_free_path_along_best_axis_1e-16_ohm_m2": 14.2, "resistivity_times_mean_free_path_along_worst_axis_1e-16_ohm_m2": 158}, "ground_state": {"method": "r²SCAN+rVV10", "program": "dft", "energy_above_hull_meV_per_atom": 35, "magnetic_order": "none"}, "notes_on_the_results": {"notes": ["The plasma frequency is 4.09 eV along a, 3.56 along b and 1.03 normal to the ab plane, with a root mean square of 3.19. On their own k-mesh, these sums have 0.57 states per eV and atom at the Fermi level.", "The resistivity times λ is 14.2 × 10⁻¹⁶ Ω m² along a, 16.9 along b and 158 normal to the ab plane, with a harmonic mean of 22.0.", "The remaining notes are on the crystal's structure and ground state.", "Another structure of this formula, one built by analogy in space group C2/m, lies 8 meV per atom below the crystal."]}, "run_times": {"this_property": ["r²SCAN+rVV10 single point with band energies, 3 runs (6 atoms, 270 k-points): from 8 s (bands at 132 k-points) to 21 s (bands at 320 k-points) on 16 vCPUs, summing to 37 s.", "BoltzTraP2, band interpolation and Boltzmann transport, 2 runs (6 atoms, 5 bands): 2 s (132 irreducible k-points) and 3 s (342 irreducible k-points) on 4 vCPUs (Intel Xeon).", "Together these used 10 vCPU-minutes."]}}